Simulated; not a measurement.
{"formula": "K5IBr4", "space_group": "I4/mmm", "property": "orbital make-up of the electronic states", "method": {"name": "r²SCAN+rVV10, with Löwdin's projections of the states", "program": "our DFT code", "known_error": "In our tests on 61 crystals, our DFT code and VASP agreed within 0.05 eV on a centre and 1 point on a share nine times in ten, but another choice of orbitals often changes a share by 10 to 60% of itself, and typically moves a centre by 0.1 eV, or by 0.3 for an early metal's d and 0.7 for a metal's p."}, "notes": ["Our DFT code projects the states on free atoms' orbitals, made orthogonal by Löwdin's method, and our own script averages over energy, so counts and shares are approximate.", "A shell's centre is the mean energy of the middle 80% of its filled states, over all its element's atoms, and its marks are the means around their 10% and 90% points. Its count includes its share of the bonds, so a formally empty shell has one too.", "Energies are from the valence-band top, and states are counted down to −17 eV. A shell may have gaps between its marks, so its centre is a mean and needn't be a level. Weight in a distant band can pull a mark far out, and the centre too.", "The shares of the highest filled and the lowest empty state are means over any states that are degenerate with them. Those within 0.3 eV can differ, since a flatter band nearby can outweigh that state.", "These states are calculated without spin–orbit coupling, which would split Br 4p and I 5p.", "The remaining notes are on the crystal's structure and ground state.", "The gap of a halide in r²SCAN+rVV10 is typically 25 to 35% too narrow, by our tests.", "With spin–orbit coupling a gap in r²SCAN+rVV10 is usually too narrow, so it needn't be nearer the real one than the gap without."], "caution": "Some of these results are doubtful; see the notes after them.", "structure": {"cell": {"a": 4.706, "c": 33.161}, "sites": [["K", "2a", 0, 0, 0], ["K", "4e", 0, 0, 0.2003], ["K", "4e", 0, 0, 0.3961], ["I", "2b", 0, 0, 0.5], ["Br", "4e", 0, 0, 0.1014], ["Br", "4e", 0, 0, 0.2986]], "relaxed_in": "r²SCAN+rVV10", "starting_structure": "a calculated one from the Alexandria database"}, "values": {"filled_shells": {"K 3p": {"electrons_per_atom": 6.0, "centre_eV": -11.94, "lower_mark_eV": -12.1, "upper_mark_eV": -11.8}, "I 5p": {"electrons_per_atom": 5.7, "centre_eV": -0.53, "lower_mark_eV": -1.2, "upper_mark_eV": -0.2}, "Br 4p": {"electrons_per_atom": 5.8, "centre_eV": -0.91, "lower_mark_eV": -1.3, "upper_mark_eV": -0.6}}, "shares_within_0.3_eV_of_the_valence_band_top_percent": {"I 5p": 88, "Br 4p": 11, "the rest": 2}, "shares_within_0.3_eV_of_the_conduction_band_bottom_percent": {"Br 4p": 2, "the rest": 98}, "shares_of_the_highest_filled_state_percent": {"I 5p": 93, "Br 4p": 6, "the rest": 1}, "shares_of_the_lowest_empty_state_percent": {"the rest": 100}}, "ground_state": {"method": "r²SCAN+rVV10", "program": "our DFT code", "energy_above_hull_meV_per_atom": 11, "magnetic_order": "none"}, "notes_on_the_results": {"notes": ["The highest energy at which K 3p holds most of the states is −11.68 eV, and the next band begins 0.95 eV above that.", "The rest of the states lies in shells that aren't named, such as most elements' outer s, or in no orbital, as between the atoms. At the conduction-band bottom it is so large that the named shells are a poor description. Most metals' empty p shells aren't projected on, so their neighbours' counts and shares take in part of that weight."]}, "run_times": {"this_property": ["Our DFT code, r²SCAN+rVV10 single point with density of states (10 atoms, 6×6×6 k-mesh, 12×12×12 k-mesh for the density of states): 31 s on 16 vCPUs (Intel Xeon)."]}}